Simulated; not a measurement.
{"formula": "NiHfON", "space_group": "P2_1/m", "property": "Bader charges", "method": {"name": "r²SCAN, with Bader's analysis of the density", "program": "our DFT code", "known_error": "In our tests on over 100 crystals, our DFT code's and VASP's mean charges of an element differed by 0.01 e in the median, and by about 0.3 e at most, in perchlorates, where our DFT code's match a calculation with all the electrons."}, "notes": ["A Bader charge is not an oxidation state: in a salt it's usually smaller, and in an alloy it also counts how the atoms share the space.", "Our own script averages the atoms' charges, and gives any maximum of the density on a bond between two like atoms of a non-metal or metalloid to those atoms.", "Electrons between the atoms, as in an electride, count as an atom's unless the density has a maximum there.", "The values leave out spin–orbit coupling."], "caution": "The crystal's structure or ground state is in some doubt; see the notes after the results.", "values": {"mean_charges_e": {"Ni": 0.28, "Hf": 2.48, "O": -1.29, "N": -1.46}, "mean_basin_volumes_Å3": {"Ni": 11.3, "Hf": 10.2, "O": 8.8, "N": 11.6}}, "structure": {"cell": {"a": 3.13, "b": 3.428, "c": 7.808, "beta": 90.44}, "sites": [["Ni", "2e", 0.2473, 0.25, 0.0634], ["Hf", "2e", 0.7545, 0.25, 0.6668], ["O", "2e", 0.2504, 0.25, 0.4885], ["N", "2e", 0.7482, 0.25, 0.2065]], "relaxed_in": "r²SCAN", "starting_structure": "a calculated one from the Open Quantum Materials Database"}, "ground_state": {"method": "r²SCAN", "program": "our DFT code", "energy_above_hull_meV_per_atom": 504, "magnetic_order": "antiferromagnetic"}, "notes_on_the_results": {"notes": ["The remaining notes are on the crystal's structure and ground state.", "The crystal's structure is within 0.1 Å of space group Pmmn.", "The crystal's relaxation began in space group P4/nmm with 8 atoms in the primitive cell, and didn't keep that symmetry.", "DFT often gives a metal weak moments that the real one lacks, so this one's may not be real.", "Against the structure on which the magnetic orders were first compared, the lowest one's relaxation strains the crystal by up to 4.8% and shifts atoms by up to 0.50 Å."]}, "run_times": {"this_property": ["Our DFT code, r²SCAN single point with Bader charges (16 atoms, 540 k-points, spin-polarised): 57 s on 16 vCPUs (AMD EPYC)."]}}